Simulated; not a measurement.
{"material": "amorphous SiO₂/largely crystalline HfO₂ with an oxide layer of 75% La and 25% Sn", "family": "dipole layers between amorphous silica and largely crystalline hafnia", "design": {"dopant": "Sn", "codopant": "La", "share": 75}, "added_cations_1e14_per_cm2": {"La": 5.44, "Sn": 1.81}, "method": "Learned potentials made this structure. NEP89 quenched the two films, and PET-MAD relaxed them, and then, with every mass set to 25 u, melted the middle of the stack at 5000 K, held it at 3200 K for 4.5 ps, cooled it to 1400 K in 9 ps and then to 100 K, and relaxed it. r²SCAN at 500 eV (PAW, Γ point, dipole correction) then relaxed it for up to 12 steps, towards 0.12 eV/Å. Atoms tagged 0 stayed where the potentials put them, and those tagged 2 moved as one body. The undoped stacks' and crystalline oxides' values were calculated beforehand in the DFT code, with the same PAW files. A threshold shift is the vacuum step of a blank, which is the same stack with a layer of HfO₂, less this stack's.", "check_against_measurements": "This method missed its check: for six elements, differences between mean shifts were 0.32 V off, where 0.25 was allowed and predicting no change gives 0.44. That supports a large change's direction, and not its size. The other quantities are unchecked. No measured shift was compared for Sn.", "limits": "There is no silicon channel, gate metal or fixed charge, and the layer was put at the interface by hand. The potentials have no explicit long-range electrostatics. PET-MAD's energies favour large dipoles more than r²SCAN's do, so it probably exaggerates differences between layers. The slab's free faces can set its gap. The melt's height is fixed by an assumed volume for each oxide, which the added thickness mostly repeats.", "note": "This is one small glass. Its step scatters from glass to glass by 0.6 to 1.2 V, depending on the layer, so only the mean of many is a prediction. A state's shares are as the DFT code divides it among the atoms, and another division would give other shares.", "zero_of_the_shifts": "The blank only adds HfO₂ to HfO₂, which should shift nothing, yet its vacuum step lies 0.26 ± 0.05 V from that of the stack with no layer, for an unknown cause. So the zero of these shifts is unsure by about that much, and those from the blank were mostly more negative than the measured ones.", "threshold_shift_of_all_cells_V": {"mean": -0.511, "standard_error": 0.065, "cells": 123, "mean_from_the_stack_with_no_layer": -0.237}, "r2SCAN": {"vacuum_step_hafnia_less_silica_eV": -1.397, "slab_gap_eV": 2.423, "highest_filled_state_shares": {"O": 0.88, "Si": 0.02, "Hf": 0.0, "La": 0.02, "Sn": 0.08}, "lowest_empty_state_shares": {"O": 0.9, "Si": 0.03, "Hf": 0.01, "La": 0.06, "Sn": 0.0}, "threshold_shift_V": 0.429, "largest_force_left_eV_per_angstrom": 1.746, "dopants": {"La": {"effective_coordination_number": 5.63, "oxygen_bond_angstrom": 2.453, "share_of_its_oxygens_on_Si": 0.36, "share_of_its_oxygens_on_Hf": 0.52}, "Sn": {"effective_coordination_number": 3.34, "oxygen_bond_angstrom": 2.038, "share_of_its_oxygens_on_Si": 0.0, "share_of_its_oxygens_on_Hf": 0.71}}, "Si_O_Si_bridges": 44, "oxygens_on_one_Si": 8, "O_O_bonds": 1}, "structure_from_the_learned_potentials": {"cell_angstrom": [10.5, 10.5, 30.0], "elements": "O O O Si O O Si O O Si Si Si O O Si Si O Si O Si O Si Si Si O O Si O Si O O O Si Si O O Si O O Si O O Si O O O O O O O O O O Si O Si Si O O Si O O O O O O O O Si O O O O Hf Hf O O O O O O O O Hf Hf O O Hf O O O Hf O O O O Hf Hf O O O O Hf O Hf O O O Hf O Hf Hf O O O O O Hf Hf Hf O O O Hf Hf O O Hf O Hf O O O Hf O Hf O O O O Hf O Hf O O La O La O O Sn O La La O O O La Sn La O O O O O", "tags": "011011110011110001000010000011011101011110111101000011001110011110001010212112212221211212111111112222111222212212111221122122111222221121122211111111111111111111111", "positions_angstrom": [[9.99, 1.163, 5.548], [6.393, 1.077, 11.112], [4.576, 10.374, 12.792], [6.334, 0.602, 7.338], [10.188, 8.318, 9.521], [9.758, 3.534, 14.881], [9.268, 4.734, 13.884], [1.919, 3.333, 12.081], [8.33, 4.993, 8.041], [7.31, 4.896, 9.305], [10.159, 2.043, 9.51], [4.731, 8.646, 10.155], [8.485, 9.988, 10.729], [10.39, 3.39, 10.34], [10.016, 8.405, 7.929], [2.273, 7.023, 7.158], [2.165, 5.665, 6.26], [7.136, 7.207, 11.074], [5.89, 4.426, 8.624], [10.462, 2.546, 6.337], [2.137, 4.033, 8.33], [7.879, 7.685, 6.115], [3.716, 3.719, 11.897], [8.198, 4.75, 6.424], [9.816, 9.944, 7.428], [5.176, 10.099, 6.786], [4.969, 8.501, 7.008], [7.59, 0.715, 6.32], [6.805, 4.488, 12.116], [7.162, 6.475, 9.651], [8.616, 7.689, 7.552], [5.437, 3.736, 12.204], [0.711, 4.216, 11.46], [9.506, 8.77, 10.912], [2.608, 6.528, 8.683], [7.595, 4.173, 10.706], [9.007, 10.452, 6.103], [3.499, 4.81, 13.147], [3.671, 4.568, 10.441], [7.562, 0.622, 10.095], [10.213, 1.425, 12.699], [3.49, 7.952, 6.564], [3.142, 10.232, 13.584], [8.639, 7.568, 11.563], [8.556, 1.8, 9.621], [3.908, 2.078, 11.484], [8.546, 9.016, 5.351], [10.28, 4.841, 12.621], [6.987, 0.029, 8.703], [0.841, 7.789, 7.207], [8.214, 6.169, 5.581], [1.482, 3.083, 5.977], [6.194, 8.5, 10.957], [4.805, 0.761, 11.408], [6.249, 7.796, 6.27], [5.566, 3.624, 7.225], [2.477, 5.148, 9.52], [0.125, 9.31, 11.932], [0.527, 0.845, 10.23], [2.477, 4.132, 6.745], [10.492, 2.224, 7.92], [7.806, 4.249, 13.341], [4.358, 10.241, 10.205], [3.762, 7.724, 11.005], [2.021, 0.339, 12.559], [5.664, 2.043, 7.538], [4.088, 3.887, 6.597], [4.992, 8.235, 8.597], [0.56, 0.405, 11.824], [6.736, 4.058, 6.177], [1.278, 5.451, 10.572], [9.41, 3.754, 5.994], [3.573, 0.453, 22.635], [8.968, 0.479, 20.482], [2.161, 5.71, 23.12], [10.232, 4.559, 19.35], [0.716, 5.868, 17.025], [8.782, 2.211, 24.599], [8.784, 9.207, 24.601], [2.394, 5.652, 20.938], [1.046, 0.46, 22.835], [6.297, 3.961, 22.835], [0.724, 9.211, 24.647], [6.468, 5.788, 19.168], [10.078, 0.459, 24.227], [0.035, 7.329, 19.381], [2.56, 7.435, 18.998], [2.162, 9.21, 23.12], [2.418, 3.873, 18.806], [8.783, 5.711, 24.602], [2.446, 0.53, 18.944], [8.809, 3.798, 20.559], [7.642, 0.393, 18.948], [5.735, 7.359, 14.734], [7.898, 5.747, 20.919], [8.716, 8.632, 16.18], [3.849, 7.406, 20.517], [6.124, 2.226, 18.428], [8.825, 7.454, 22.642], [3.532, 9.207, 24.593], [8.826, 0.455, 22.644], [0.723, 2.211, 24.648], [1.166, 9.132, 19.26], [6.019, 9.141, 17.118], [1.286, 5.794, 18.863], [6.298, 0.462, 22.834], [3.572, 3.957, 22.637], [1.044, 3.96, 22.832], [4.825, 7.46, 24.222], [10.143, 9.312, 20.805], [7.413, 9.211, 23.127], [2.16, 2.211, 23.119], [10.366, 0.292, 18.844], [5.971, 2.21, 24.648], [5.008, 5.62, 20.751], [4.941, 2.301, 20.386], [7.702, 2.137, 21.068], [4.825, 0.459, 24.22], [10.078, 3.959, 24.226], [1.067, 2.118, 19.052], [2.424, 2.239, 20.965], [1.047, 7.459, 22.834], [6.298, 7.461, 22.836], [3.775, 3.971, 20.454], [4.825, 3.959, 24.221], [5.972, 5.709, 24.649], [7.717, 7.609, 19.043], [6.312, 9.204, 19.203], [7.093, 5.898, 17.177], [7.412, 2.211, 23.126], [3.53, 2.208, 24.59], [3.532, 5.711, 24.592], [0.725, 5.709, 24.646], [10.077, 7.459, 24.226], [2.39, 9.222, 20.944], [8.961, 7.663, 20.565], [3.574, 7.455, 22.635], [4.893, 9.234, 20.715], [0.097, 0.057, 15.263], [8.822, 3.958, 22.644], [7.412, 5.71, 23.128], [5.972, 9.212, 24.648], [3.824, 0.554, 20.485], [7.613, 9.252, 21.005], [0.251, 2.483, 17.303], [9.01, 0.552, 16.795], [9.222, 6.045, 14.829], [4.221, 6.947, 13.112], [5.051, 4.254, 18.585], [5.084, 0.343, 18.815], [3.76, 3.985, 16.904], [2.811, 8.752, 14.158], [1.005, 2.016, 14.432], [0.374, 8.19, 15.441], [7.508, 3.906, 19.064], [10.155, 2.204, 20.49], [4.529, 2.109, 17.141], [9.179, 4.474, 16.946], [6.999, 7.633, 16.156], [3.749, 10.216, 16.837], [7.476, 2.302, 16.987], [1.548, 9.067, 17.245], [6.488, 6.132, 12.117], [3.137, 0.753, 14.862], [5.216, 7.404, 18.989]]}, "structure_after_r2SCAN": {"cell_angstrom": [10.5, 10.5, 30.0], "elements": "O O O Si O O Si O O Si Si Si O O Si Si O Si O Si O Si Si Si O O Si O Si O O O Si Si O O Si O O Si O O Si O O O O O O O O O O Si O Si Si O O Si O O O O O O O O Si O O O O Hf Hf O O O O O O O O Hf Hf O O Hf O O O Hf O O O O Hf Hf O O O O Hf O Hf O O O Hf O Hf Hf O O O O O Hf Hf Hf O O O Hf Hf O O Hf O Hf O O O Hf O Hf O O O O Hf O Hf O O La O La O O Sn O La La O O O La Sn La O O O O O", "tags": "011011110011110001000010000011011101011110111101000011001110011110001010212112212221211212111111112222111222212212111221122122111222221121122211111111111111111111111", "positions_angstrom": [[9.99, 1.163, 5.548], [6.374, 1.186, 11.052], [4.664, 10.451, 12.718], [6.334, 0.602, 7.338], [10.18, 8.406, 9.533], [9.943, 3.83, 14.582], [9.238, 4.968, 13.666], [1.588, 3.301, 11.875], [8.33, 4.993, 8.041], [7.31, 4.896, 9.305], [10.052, 2.129, 9.47], [4.759, 8.692, 10.135], [8.511, 10.126, 10.808], [10.146, 3.571, 10.158], [10.016, 8.405, 7.929], [2.273, 7.023, 7.158], [2.165, 5.665, 6.26], [7.142, 7.294, 11.015], [5.89, 4.426, 8.624], [10.462, 2.546, 6.337], [2.137, 4.033, 8.33], [7.879, 7.685, 6.115], [3.733, 3.714, 11.854], [8.198, 4.75, 6.424], [9.816, 9.944, 7.428], [5.176, 10.099, 6.786], [4.969, 8.501, 7.008], [7.59, 0.715, 6.32], [6.75, 4.628, 12.12], [7.189, 6.48, 9.647], [8.616, 7.689, 7.552], [5.322, 4.011, 12.345], [0.514, 4.338, 11.262], [9.491, 8.858, 10.913], [2.608, 6.528, 8.683], [7.482, 4.18, 10.739], [9.007, 10.452, 6.103], [3.106, 4.357, 13.309], [3.623, 4.673, 10.515], [7.543, 0.666, 10.064], [10.352, 1.242, 13.138], [3.49, 7.952, 6.564], [3.191, 10.325, 13.422], [8.625, 7.657, 11.555], [8.464, 1.868, 9.534], [3.925, 2.152, 11.432], [8.546, 9.016, 5.351], [10.088, 5.118, 12.315], [6.987, 0.029, 8.703], [0.841, 7.789, 7.207], [8.214, 6.169, 5.581], [1.482, 3.083, 5.977], [6.258, 8.618, 10.852], [4.813, 0.808, 11.325], [6.249, 7.796, 6.27], [5.566, 3.624, 7.225], [2.453, 5.163, 9.486], [0.134, 9.334, 11.966], [0.36, 1.036, 10.41], [2.477, 4.132, 6.745], [10.492, 2.224, 7.92], [7.745, 4.387, 13.347], [4.345, 10.284, 10.147], [3.852, 7.774, 11.087], [2.172, 0.362, 12.277], [5.664, 2.043, 7.538], [4.088, 3.887, 6.597], [4.992, 8.235, 8.597], [0.61, 0.414, 11.904], [6.736, 4.058, 6.177], [1.225, 5.533, 10.462], [9.41, 3.754, 5.994], [3.818, 1.008, 22.167], [9.199, 1.051, 20.03], [2.405, 6.265, 22.652], [10.557, 4.994, 18.816], [0.969, 6.463, 16.523], [9.026, 2.766, 24.132], [9.028, 9.762, 24.133], [2.639, 6.253, 20.383], [1.29, 1.015, 22.367], [6.541, 4.516, 22.367], [0.968, 9.766, 24.179], [6.708, 6.32, 18.782], [10.322, 1.014, 23.759], [0.28, 7.787, 19.008], [2.767, 8.126, 18.392], [2.406, 9.765, 22.652], [2.741, 4.428, 18.307], [9.027, 6.266, 24.134], [2.674, 1.0, 18.474], [9.118, 4.339, 20.122], [7.872, 0.898, 18.484], [5.728, 7.659, 14.505], [8.167, 6.292, 20.447], [8.832, 9.108, 15.578], [4.023, 7.976, 20.03], [6.475, 2.686, 18.07], [9.069, 8.009, 22.174], [3.776, 9.762, 24.125], [9.07, 1.01, 22.176], [0.967, 2.766, 24.18], [1.297, 9.69, 18.806], [6.259, 9.65, 16.694], [1.558, 6.348, 18.371], [6.542, 1.017, 22.366], [3.816, 4.512, 22.169], [1.288, 4.515, 22.364], [5.069, 8.015, 23.754], [10.371, 9.855, 20.318], [7.658, 9.766, 22.66], [2.404, 2.766, 22.652], [10.562, 0.917, 18.42], [6.215, 2.765, 24.18], [5.25, 6.179, 20.316], [5.193, 2.83, 19.92], [7.939, 2.697, 20.562], [5.069, 1.014, 23.752], [10.322, 4.514, 23.758], [1.363, 2.683, 18.616], [2.675, 2.782, 20.457], [1.291, 8.014, 22.366], [6.543, 8.016, 22.369], [4.053, 4.518, 20.003], [5.069, 4.514, 23.753], [6.216, 6.264, 24.181], [7.962, 8.147, 18.578], [6.554, 9.717, 18.825], [7.292, 6.38, 16.783], [7.656, 2.766, 22.659], [3.774, 2.763, 24.122], [3.776, 6.266, 24.124], [0.969, 6.264, 24.178], [10.322, 8.014, 23.758], [2.612, 9.757, 20.471], [9.185, 8.192, 20.122], [3.818, 8.01, 22.167], [5.125, 9.759, 20.305], [0.301, 0.48, 14.435], [9.067, 4.513, 22.176], [7.657, 6.266, 22.661], [6.216, 9.767, 24.18], [4.049, 1.079, 20.046], [7.856, 9.799, 20.537], [0.831, 2.902, 16.721], [9.311, 0.958, 16.343], [9.223, 6.309, 14.566], [4.184, 6.867, 13.123], [5.342, 4.772, 18.174], [5.341, 0.851, 18.428], [4.158, 4.435, 16.496], [2.863, 8.843, 13.987], [1.542, 2.765, 14.268], [0.451, 8.337, 14.984], [7.799, 4.45, 18.634], [10.415, 2.751, 20.059], [4.957, 2.585, 16.697], [9.31, 4.851, 16.632], [7.143, 8.096, 15.754], [4.018, 10.605, 16.576], [7.923, 2.782, 16.642], [1.187, 9.7, 16.684], [6.457, 6.266, 12.086], [3.204, 0.939, 14.62], [5.436, 7.942, 18.555]]}, "run_times": ["melt and quench of 2 cells with the learned potential PET-MAD, 64 runs (165 atoms): 2,073 to 5,273 s each on 4 vCPUs (AMD EPYC, Intel Xeon).", "r²SCAN relaxation, 128 runs (165 atoms): 131 to 2,076 s each on 16 vCPUs (AMD EPYC, Intel Xeon).", "HSE06 single point, 4 runs (165 atoms): 405 to 463 s each on 16 vCPUs (AMD EPYC)."]}